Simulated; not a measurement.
{"formula": "Hg2SnSiP4", "space_group": "I-4", "property": "effective masses", "method": {"name": "r²SCAN without spin–orbit coupling or phonons, as the bare bands' conductivity masses, averaged over each edge's carriers at 300 K", "program": "The DFT code and BoltzTraP2 26.3.1", "known_error": "In our tests against HSE06 with spin–orbit coupling, r²SCAN's mean masses were 8% off for the electrons of 12 semiconductors and 13% off for the holes of nine, which were mostly too light."}, "notes": ["A carrier's mass is the harmonic mean over directions.", "The distance to the next band is the least at one k-point, among the states within 0.1 eV of the edge."], "caution": "The crystal's structure or ground state is in some doubt; see the notes after the results.", "values": {"electron_mass_mₑ": 0.081, "electron_masses_by_direction_mₑ": {"in the ab plane": 0.08, "along c": 0.083}, "electron_density_of_states_mass_mₑ": 0.074, "effective_density_of_conduction_states_at_300_K_per_cm3": 5.1e+17, "conduction_bottom_at": "Γ", "distance_to_the_next_conduction_band_eV": 0.91, "hole_mass_mₑ": 0.49, "hole_masses_by_direction_mₑ": {"in the ab plane": 0.54, "along c": 0.41}, "hole_density_of_states_mass_mₑ": 0.89, "effective_density_of_valence_states_at_300_K_per_cm3": 2.1e+19, "valence_top_at": "Γ", "distance_to_the_next_valence_band_eV": 0.05}, "structure": {"cell": {"a": 5.782, "c": 11.119}, "sites": [["Hg", "2a", 0, 0, 0], ["Hg", "2c", 0, 0.5, 0.25], ["Sn", "2b", 0, 0, 0.5], ["Si", "2d", 0, 0.5, 0.75], ["P", "8g", 0.225, 0.2711, 0.6338]], "relaxed_in": "r²SCAN", "starting_structure": "a calculated one from the Open Quantum Materials Database"}, "ground_state": {"method": "r²SCAN", "program": "dft", "energy_above_hull_meV_per_atom": 16, "magnetic_order": "none"}, "notes_on_the_results": {"notes": ["The remaining notes are on the crystal's structure and ground state.", "Without spin–orbit coupling, a narrow gap in r²SCAN of a compound of Sb, Te, Hg or Tl can be too wide as well as too narrow."]}, "run_times": {"this_property": ["r²SCAN single point with band energies (8 atoms, 128 k-points, bands at 48 k-points): 13 s on 4 vCPUs (AMD EPYC).", "r²SCAN single point with band energies, 5 runs (8 atoms, 128 k-points): from 11 s (bands at 263 k-points) to 16 s (bands at 320 k-points) on 16 vCPUs (AMD EPYC), summing to 66 s.", "BoltzTraP2, band interpolation and Boltzmann transport (8 atoms, 4 bands, 821 irreducible k-points): 50 s on 4 vCPUs (AMD EPYC).", "Together these used 22 vCPU-minutes."]}}